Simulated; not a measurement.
{"formula": "La2ScHfAs4", "space_group": "P2/m", "property": "electric field gradients and quadrupole couplings", "method": {"name": "r²SCAN", "program": "dft", "known_error": "In our tests on 74 crystals, 83 quadrupole couplings of various elements lay typically 10% from the measured ones, and within 25% four times in five, though small ones can be far off."}, "notes": ["The gradients are for atoms at rest. Vzz is the tensor's principal value of largest size. A coupling is the size of eQVzz/h, for the isotope's tabulated quadrupole moment Q (Stone, IAEA, INDC(NDS)-0833, 2021). A site's number counts its element's sites in the structure's order.", "Spin–orbit coupling is left out, which can move the gradients at and beside Hf. In our tests it moved some heavy elements' by next to nothing, and Bi's in Bi₂Se₃ by over half."], "caution": "Some of these results are doubtful; see the notes after them.", "values": {"sites": {"La1": {"Vzz_1e21_V_per_m2": -0.67, "asymmetry": 0.31, "isotope": "139La", "quadrupole_coupling_size_MHz": 3.34, "highest_NQR_line_MHz": 0.709}, "La2": {"Vzz_1e21_V_per_m2": -0.6, "asymmetry": 0.52, "isotope": "139La", "quadrupole_coupling_size_MHz": 2.98, "highest_NQR_line_MHz": 0.621}, "Sc": {"Vzz_1e21_V_per_m2": 0.4, "asymmetry": 0.71, "isotope": "45Sc", "quadrupole_coupling_size_MHz": 2.14, "highest_NQR_line_MHz": 0.434}, "Hf": {"Vzz_1e21_V_per_m2": 2.82, "asymmetry": 0.79, "isotope": "177Hf", "quadrupole_coupling_size_MHz": 230, "highest_NQR_line_MHz": 46.0}, "As1": {"Vzz_1e21_V_per_m2": 0.45, "asymmetry": 0.56, "Vzz_axis": "at 15° to its shortest bond (to Hf)", "isotope": "75As", "quadrupole_coupling_size_MHz": 3.36, "highest_NQR_line_MHz": 1.77}, "As2": {"Vzz_1e21_V_per_m2": 0.9, "asymmetry": 0.63, "Vzz_axis": "along b", "isotope": "75As", "quadrupole_coupling_size_MHz": 6.79, "highest_NQR_line_MHz": 3.61}}}, "structure": {"cell": {"a": 7.074, "b": 4.085, "c": 7.141, "beta": 109.22}, "sites": [["La", "1a", 0, 0, 0], ["La", "1e", 0.5, 0.5, 0], ["Sc", "1f", 0, 0.5, 0.5], ["Hf", "1g", 0.5, 0, 0.5], ["As", "2m", 0.2425, 0, 0.7185], ["As", "2n", 0.2632, 0.5, 0.2824]], "relaxed_in": "r²SCAN", "starting_structure": "a calculated one from the Alexandria database"}, "ground_state": {"method": "r²SCAN", "program": "dft", "energy_above_hull_meV_per_atom": 27, "magnetic_order": "none"}, "notes_on_the_results": {"notes": ["At As1, a coarser mesh of k-points changes the gradient by 7%.", "By Löwdin's projections, As1's p orbital along the axis of Vzz holds 1.34 electrons, and the two across it 1.34 each on average; As2's p orbital along the axis of Vzz holds 1.32 electrons, and the two across it 1.32 each on average. These counts move charge from anions to cations, so they compare only between sites with like neighbours, and to about 0.03 electron. In our tests an imbalance of under 0.2 electron followed the gradient poorly.", "At La1, La2, Sc and Hf, a coarser mesh of k-points may change the gradient by up to a quarter, or by 0.04 × 10²¹ V/m² where it is small."]}, "run_times": {"this_property": ["r²SCAN single point with electric field gradients, 2 runs (8 atoms): 21 s (960 k-points) and 36 s (1,920 k-points) on 16 vCPUs (AMD EPYC).", "r²SCAN single point (8 atoms, 432 k-points): 18 s on 16 vCPUs (AMD EPYC).", "Together these used 20 vCPU-minutes."]}}